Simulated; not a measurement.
{"formula": "LaTaO4", "space_group": "Pbca", "property": "Bader charges", "method": {"name": "r²SCAN, with Bader's analysis of the density", "program": "our DFT code", "known_error": "In our tests on over 100 crystals, our DFT code's and VASP's mean charges of an element differed by 0.01 e in the median, and by about 0.3 e at most, in perchlorates, where our DFT code's match a calculation with all the electrons."}, "notes": ["A Bader charge is not an oxidation state: in a salt it's usually smaller, and in an alloy it also counts how the atoms share the space.", "Our own script averages the atoms' charges, and gives any maximum of the density on a bond between two like atoms of a non-metal or metalloid to those atoms.", "The values leave out spin–orbit coupling.", "The remaining notes are on the crystal's structure and ground state.", "A real form can lie above another if it is made at high pressure or temperature. DFT can also misrank two forms, as r²SCAN puts rutile above anatase, and hcp Co above bcc.", "In a wide-gap oxide of Ti, V, Nb, Ta, Mo or W, the gap in r²SCAN is typically 0 to 15% below the measured edge of absorption, by our tests."], "values": {"mean_charges_e": {"La": 2.23, "Ta": 3.02, "O": -1.31}, "mean_basin_volumes_Å3": {"La": 18.9, "Ta": 8.9, "O": 13.8}}, "structure": {"cell": {"a": 7.523, "b": 7.962, "c": 11.1}, "sites": [["La", "8c", 0.247, 0.1275, 0.0262], ["Ta", "8c", 0.0003, 0.6156, 0.7503], ["O", "8c", 0.0021, 0.1265, 0.2472], ["O", "8c", 0.07, 0.122, 0.5801], ["O", "8c", 0.0685, 0.6266, 0.5793], ["O", "8c", 0.2499, 0.126, 0.8067]], "relaxed_in": "r²SCAN", "starting_structure": "a calculated one from the Materials Project"}, "ground_state": {"method": "r²SCAN", "program": "our DFT code", "energy_above_hull_meV_per_atom": 19, "magnetic_order": "none"}, "notes_on_the_results": {"notes": ["The remaining notes are on the crystal's structure and ground state.", "The crystal's structure is within 0.1 Å of space group Pbcm.", "The crystal lies 19 meV per atom above another structure of this formula, a measured one (COD 1528966) in space group P2_1/c."]}, "run_times": {"this_property": ["Our DFT code, r²SCAN single point with Bader charges (48 atoms, 72 k-points): 42 s on 16 vCPUs (AMD EPYC)."]}}